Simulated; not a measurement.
{"material": "amorphous SiO₂/largely crystalline HfO₂ with an oxide layer of 50% Eu and 50% Rb", "family": "dipole layers between amorphous silica and largely crystalline hafnia", "design": {"dopant": "Eu", "codopant": "Rb", "share": 50}, "added_cations_1e14_per_cm2": {"Eu": 3.63, "Rb": 3.63}, "method": "Learned potentials made this structure. NEP89 quenched the two films, and PET-MAD relaxed them, and then, with every mass set to 25 u, melted the middle of the stack at 5000 K, held it at 3200 K for 4.5 ps, cooled it to 1400 K in 9 ps and then to 100 K, and relaxed it. r²SCAN in VASP at 420 eV (PAW, Γ point, dipole correction) then relaxed it for up to 12 steps, towards 0.12 eV/Å. Atoms tagged 0 stayed where the potentials put them, and those tagged 2 moved as one body. A threshold shift is the vacuum step of a blank, which is the same stack with a layer of HfO₂, less this stack's. The learned potential is poor for open 4f shells, so it melted Y in place of Eu, and only the DFT relaxation tells the two apart. There Eu is trivalent, with its 4f electrons held in the core, so their levels are left out of the gap. Our DFT code has no PAW file of Eu, Gd or Yb with 4f in the core, so VASP calculated these cells. The undoped ones are our DFT code's.", "check_against_measurements": "This method missed its check: for six elements, differences between mean shifts were 0.32 V off, where 0.25 was allowed and predicting no change gives 0.44. That supports a large change's direction, and not its size. The other quantities are unchecked. No measured shift was compared for Eu. No measured shift was compared for Rb.", "limits": "There is no silicon channel, gate metal or fixed charge, and the layer was put at the interface by hand. The potentials have no explicit long-range electrostatics. PET-MAD's energies favour large dipoles more than r²SCAN's do, so it probably exaggerates differences between layers. The slab's free faces can set its gap. The melt's height is fixed by an assumed volume for each oxide, which the added thickness mostly repeats.", "note": "This is one small glass. Its step scatters from glass to glass by 0.6 to 1.2 V, depending on the layer, so only the mean of many is a prediction. A state's shares are of its weight inside VASP's PAW spheres, and another division would give other shares.", "zero_of_the_shifts": "The blank only adds HfO₂ to HfO₂, which should shift nothing, yet its vacuum step lies 0.26 ± 0.05 V from that of the stack with no layer, for an unknown cause. So the zero of these shifts is unsure by about that much, and those from the blank were mostly more negative than the measured ones.", "threshold_shift_of_all_cells_V": {"mean": -1.35, "standard_error": 0.097, "cells": 124, "mean_from_the_stack_with_no_layer": -1.085}, "r2SCAN": {"vacuum_step_hafnia_less_silica_eV": -1.168, "slab_gap_eV": 3.856, "highest_filled_state_shares": {"Si": 0.01, "O": 0.98, "Hf": 0.0, "Rb": 0.02, "Eu": 0.0}, "lowest_empty_state_shares": {"Si": 0.0, "O": 0.14, "Hf": 0.86, "Rb": 0.0, "Eu": 0.0}, "threshold_shift_V": 0.547, "largest_force_left_eV_per_angstrom": 0.249, "dopants": {"Eu": {"effective_coordination_number": 5.19, "oxygen_bond_angstrom": 2.277, "share_of_its_oxygens_on_Si": 0.42, "share_of_its_oxygens_on_Hf": 0.63}, "Rb": {"effective_coordination_number": 5.11, "oxygen_bond_angstrom": 2.83, "share_of_its_oxygens_on_Si": 0.78, "share_of_its_oxygens_on_Hf": 0.28}}, "Si_O_Si_bridges": 42, "oxygens_on_one_Si": 12, "O_O_bonds": 0}, "structure_from_the_learned_potentials": {"cell_angstrom": [10.5, 10.5, 30.0], "elements": "Si O O Si Si O O O O Si O O O Si O Si O Si O O O O Si O Si Si Si Si O O Si O O O Si Si Si Si O O O O Si O O O Si O O O O O O O O Si O O O O O O O O O Si O Si O Si O Si O O O Hf O O Hf O Hf Hf Hf O O Hf Hf O Hf O O O Hf O Hf O O O O O Hf Hf O O Hf O Hf O O O O O O Hf Hf O O Hf O O O O O Hf O Hf O O O Hf O Hf O O O Hf Hf O O Hf O O O O O O O Rb Eu Rb O Eu Rb Eu O Rb Eu O O O", "tags": "0111101011101010110111000111001100110100100001010011111111011110001000012122112121212112222112111121222122111121111221221211222222122112121121211111111111111111", "positions_angstrom": [[6.169, 8.598, 8.74], [1.002, 10.036, 11.542], [9.725, 3.081, 10.171], [9.907, 9.986, 11.327], [7.436, 7.451, 17.594], [3.147, 6.063, 6.981], [1.714, 4.666, 10.912], [7.966, 6.501, 6.238], [5.476, 8.456, 10.199], [7.318, 5.803, 11.823], [0.414, 5.753, 18.932], [3.481, 0.656, 8.401], [3.367, 5.646, 13.544], [1.668, 5.991, 7.671], [5.829, 9.765, 12.612], [1.436, 3.488, 6.372], [2.722, 0.381, 13.39], [2.062, 1.769, 13.833], [7.749, 8.847, 8.932], [8.228, 6.302, 13.065], [5.13, 0.696, 10.459], [9.997, 4.49, 12.694], [9.06, 3.06, 6.718], [9.16, 4.525, 7.362], [2.323, 1.757, 8.589], [9.179, 3.522, 11.651], [4.25, 5.497, 12.218], [2.047, 6.254, 10.673], [2.502, 4.258, 5.359], [5.231, 5.897, 5.581], [8.582, 7.71, 9.724], [5.812, 5.826, 12.382], [0.892, 1.212, 9.11], [1.892, 6.64, 9.151], [5.036, 9.662, 11.252], [9.432, 1.227, 13.75], [6.396, 6.218, 6.725], [2.24, 9.577, 12.503], [6.425, 4.864, 7.662], [9.197, 1.808, 7.751], [7.733, 4.262, 11.432], [5.918, 7.503, 7.581], [6.14, 3.351, 7.085], [2.119, 2.193, 7.036], [5.834, 2.175, 8.155], [2.899, 2.702, 9.774], [3.899, 4.96, 6.008], [3.453, 9.304, 11.489], [10.445, 3.09, 5.777], [4.702, 3.563, 6.336], [9.464, 8.513, 10.819], [2.03, 2.641, 12.458], [1.058, 7.045, 11.602], [8.917, 2.21, 12.559], [3.627, 6.413, 11.039], [2.688, 3.423, 11.201], [4.16, 3.928, 11.691], [9.399, 10.318, 12.878], [7.493, 2.953, 6.203], [1.992, 8.524, 13.698], [7.587, 6.725, 10.546], [9.292, 0.54, 10.232], [0.468, 1.614, 14.322], [9.209, 6.753, 8.569], [0.376, 6.528, 6.751], [5.028, 0.92, 8.819], [6.489, 7.381, 16.349], [9.854, 1.72, 9.234], [5.696, 10.062, 8.319], [9.309, 6.097, 7.121], [1.32, 4.409, 7.732], [9.082, 5.198, 13.962], [7.351, 10.1, 22.823], [5.625, 6.144, 20.632], [2.097, 2.364, 24.589], [5.601, 3.735, 23.114], [9.072, 0.836, 20.796], [7.618, 5.981, 18.421], [3.853, 6.319, 24.216], [2.135, 8.727, 20.962], [2.101, 3.734, 23.116], [5.572, 9.993, 18.999], [9.1, 8.986, 23.116], [2.371, 0.858, 17.618], [5.604, 5.174, 24.64], [7.354, 1.945, 20.479], [0.378, 7.198, 20.478], [7.35, 7.574, 22.632], [0.353, 6.321, 24.216], [0.348, 7.573, 22.632], [9.101, 7.615, 24.589], [5.563, 8.72, 20.997], [1.973, 9.963, 19.104], [5.603, 10.424, 24.639], [2.143, 4.662, 19.208], [3.753, 8.919, 18.925], [7.442, 3.256, 18.963], [9.119, 3.396, 20.918], [2.098, 7.614, 24.591], [6.678, 8.242, 18.876], [2.1, 8.985, 23.118], [7.353, 6.32, 24.215], [3.846, 7.573, 22.633], [8.736, 8.434, 17.578], [0.351, 1.071, 24.214], [0.351, 10.098, 22.826], [0.243, 1.916, 20.586], [7.449, 0.394, 18.924], [2.13, 0.911, 20.506], [0.447, 3.23, 19.125], [0.347, 2.322, 22.63], [2.131, 6.199, 20.737], [2.241, 3.759, 17.267], [9.218, 4.543, 19.112], [7.275, 7.219, 20.603], [9.101, 10.424, 24.64], [3.844, 2.322, 22.63], [3.834, 2.278, 17.011], [0.353, 4.85, 22.826], [2.102, 10.423, 24.64], [2.204, 3.496, 20.982], [5.598, 2.365, 24.585], [9.03, 6.114, 20.606], [3.843, 7.371, 20.446], [2.104, 5.172, 24.641], [3.851, 1.071, 24.214], [9.098, 2.365, 24.585], [3.851, 4.849, 22.826], [5.599, 7.615, 24.588], [9.101, 3.736, 23.114], [9.368, 3.651, 17.212], [7.352, 1.072, 24.212], [3.85, 10.098, 22.826], [0.072, 0.646, 18.744], [3.898, 3.105, 18.962], [5.6, 8.986, 23.115], [3.83, 2.114, 20.657], [7.346, 2.325, 22.629], [5.608, 3.358, 20.989], [9.136, 9.766, 19.123], [9.102, 5.174, 24.64], [8.998, 8.662, 20.831], [7.352, 4.851, 22.824], [5.43, 0.88, 20.435], [8.499, 1.25, 15.055], [5.469, 3.486, 16.794], [8.049, 4.189, 14.647], [4.243, 5.869, 16.02], [1.349, 6.512, 13.58], [6.062, 2.077, 12.686], [5.038, 0.644, 17.449], [0.64, 2.337, 17.064], [7.942, 8.656, 14.441], [7.589, 2.941, 16.306], [0.483, 8.613, 19.012], [4.507, 9.391, 15.08], [5.619, 4.577, 19.042], [2.907, 2.258, 15.118], [3.759, 5.9, 18.847], [10.166, 5.989, 14.817]]}, "structure_after_r2SCAN": {"cell_angstrom": [10.5, 10.5, 30.0], "elements": "Si O O Si Si O O O O Si O O O Si O Si O Si O O O O Si O Si Si Si Si O O Si O O O Si Si Si Si O O O O Si O O O Si O O O O O O O O Si O O O O O O O O O Si O Si O Si O Si O O O Hf O O Hf O Hf Hf Hf O O Hf Hf O Hf O O O Hf O Hf O O O O O Hf Hf O O Hf O Hf O O O O O O Hf Hf O O Hf O O O O O Hf O Hf O O O Hf O Hf O O O Hf Hf O O Hf O O O O O O O Rb Eu Rb O Eu Rb Eu O Rb Eu O O O", "tags": "0111101011101010110111000111001100110100100001010011111111011110001000012122112121212112222112111121222122111121111221221211222222122112121121211111111111111111", "positions_angstrom": [[6.169, 8.598, 8.74], [1.078, 10.033, 11.414], [9.749, 3.082, 10.156], [9.978, 9.962, 11.242], [7.626, 7.5, 17.353], [3.147, 6.063, 6.981], [1.704, 4.712, 10.91], [7.966, 6.501, 6.238], [5.499, 8.45, 10.201], [7.33, 5.773, 11.807], [0.545, 5.758, 18.664], [3.481, 0.656, 8.401], [3.365, 5.686, 13.489], [1.668, 5.991, 7.671], [5.872, 9.792, 12.588], [1.436, 3.488, 6.372], [2.797, 0.396, 13.239], [2.096, 1.754, 13.686], [7.749, 8.847, 8.932], [8.212, 6.25, 13.075], [5.106, 0.685, 10.459], [9.994, 4.476, 12.701], [9.06, 3.06, 6.718], [9.16, 4.525, 7.362], [2.323, 1.757, 8.589], [9.201, 3.51, 11.638], [4.256, 5.488, 12.175], [2.078, 6.291, 10.675], [2.502, 4.258, 5.359], [5.231, 5.897, 5.581], [8.587, 7.707, 9.712], [5.82, 5.783, 12.349], [0.892, 1.212, 9.11], [1.892, 6.64, 9.151], [5.052, 9.653, 11.245], [9.498, 1.166, 13.664], [6.396, 6.218, 6.725], [2.254, 9.554, 12.442], [6.425, 4.864, 7.662], [9.197, 1.808, 7.751], [7.754, 4.242, 11.393], [5.918, 7.503, 7.581], [6.14, 3.351, 7.085], [2.119, 2.193, 7.036], [5.834, 2.175, 8.155], [2.904, 2.762, 9.71], [3.899, 4.96, 6.008], [3.501, 9.196, 11.501], [10.445, 3.09, 5.777], [4.702, 3.563, 6.336], [9.524, 8.488, 10.765], [1.957, 2.624, 12.332], [1.139, 7.112, 11.633], [8.962, 2.173, 12.512], [3.676, 6.383, 10.966], [2.665, 3.452, 11.144], [4.133, 3.911, 11.686], [9.506, 10.275, 12.795], [7.493, 2.953, 6.203], [1.922, 8.604, 13.702], [7.604, 6.735, 10.562], [9.298, 0.519, 10.198], [0.528, 1.571, 14.232], [9.209, 6.753, 8.569], [0.376, 6.528, 6.751], [5.028, 0.92, 8.819], [6.603, 7.479, 16.164], [9.854, 1.72, 9.234], [5.696, 10.062, 8.319], [9.309, 6.097, 7.121], [1.32, 4.409, 7.732], [9.026, 5.121, 13.98], [7.49, 10.06, 22.535], [5.766, 6.196, 20.363], [2.236, 2.325, 24.301], [5.74, 3.696, 22.826], [9.217, 0.822, 20.513], [7.801, 6.032, 18.168], [3.992, 6.28, 23.928], [2.298, 8.724, 20.686], [2.24, 3.695, 22.828], [5.747, 10.022, 18.7], [9.239, 8.946, 22.828], [2.575, 0.853, 17.413], [5.743, 5.134, 24.352], [7.503, 1.934, 20.212], [0.506, 7.179, 20.209], [7.488, 7.534, 22.344], [0.492, 6.281, 23.928], [0.487, 7.533, 22.344], [9.24, 7.576, 24.301], [5.699, 8.733, 20.722], [2.128, 9.952, 18.865], [5.742, 10.385, 24.351], [2.266, 4.67, 18.962], [3.927, 8.964, 18.653], [7.581, 3.246, 18.703], [9.251, 3.367, 20.643], [2.237, 7.575, 24.303], [6.916, 8.316, 18.648], [2.239, 8.945, 22.83], [7.492, 6.281, 23.928], [3.985, 7.533, 22.345], [8.932, 8.474, 17.292], [0.49, 1.032, 23.926], [0.49, 10.059, 22.538], [0.387, 1.903, 20.309], [7.62, 0.441, 18.626], [2.279, 0.912, 20.24], [0.599, 3.248, 18.886], [0.486, 2.283, 22.342], [2.256, 6.203, 20.469], [2.358, 3.813, 17.015], [9.38, 4.536, 18.844], [7.442, 7.224, 20.331], [9.24, 10.384, 24.352], [3.983, 2.283, 22.342], [3.938, 2.327, 16.785], [0.492, 4.81, 22.539], [2.241, 10.384, 24.352], [2.351, 3.486, 20.722], [5.737, 2.326, 24.297], [9.174, 6.099, 20.351], [3.985, 7.386, 20.176], [2.243, 5.133, 24.353], [3.99, 1.032, 23.926], [9.237, 2.326, 24.297], [3.99, 4.81, 22.538], [5.738, 7.576, 24.3], [9.24, 3.697, 22.826], [9.471, 3.62, 17.004], [7.491, 1.033, 23.924], [3.989, 10.059, 22.538], [0.235, 0.639, 18.49], [3.98, 3.133, 18.714], [5.739, 8.947, 22.827], [3.966, 2.109, 20.387], [7.486, 2.285, 22.341], [5.739, 3.342, 20.719], [9.292, 9.764, 18.864], [9.241, 5.135, 24.352], [9.14, 8.648, 20.566], [7.491, 4.812, 22.536], [5.565, 0.893, 20.116], [8.587, 1.11, 14.974], [5.525, 3.518, 16.569], [7.983, 4.05, 14.55], [4.498, 5.929, 15.817], [1.302, 6.519, 13.672], [6.067, 2.105, 12.688], [5.246, 0.73, 17.173], [0.757, 2.311, 16.757], [7.907, 8.698, 14.202], [7.619, 2.729, 16.275], [0.627, 8.623, 18.782], [4.49, 9.395, 14.993], [5.744, 4.618, 18.77], [2.946, 2.292, 14.941], [3.854, 5.955, 18.592], [10.071, 5.89, 14.894]]}, "run_times": ["melt and quench of 2 cells with the learned potential PET-MAD, 64 runs (160 atoms): 1,997 to 6,272 s each on 4 vCPUs (AMD EPYC, Intel Xeon).", "r²SCAN relaxation in VASP, 124 runs (160 atoms): 859 to 5,820 s each on 16 vCPUs (AMD EPYC, Intel Xeon).", "HSE06 single point in VASP, 4 runs (160 atoms): 1,174 to 1,704 s each on 16 vCPUs (AMD EPYC).", "r²SCAN relaxation in VASP, with no result as it passed its time limit: 24,004 s on 16 vCPUs (AMD EPYC)."]}